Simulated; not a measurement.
{"formula": "Pd5Ag", "space_group": "Cmmm", "property": "magnetic ground state among collinear orders", "method": {"name": "r²SCAN", "program": "dft", "known_error": "On metals with no moment on V to Ni or in an f shell in our tests, it told rightly whether a magnet has a net moment or is an antiferromagnet in 4 of 7, gave moments to 7 of 18 that have no magnetic order, and made weak magnets' moments several times too large. Its competing phases and elements may have used any of our builds. Put on one zero, their energies agreed within 0.13 meV per atom in nine of ten, but about one magnetic run in fifty ended in another state."}, "notes": ["The moments are spins alone, and a site's is that within a sphere whose radius is about 0.4 of its atom's shortest bond.", "A label such as Pd1 counts that element's sites, in the structure's order."], "caution": "Some of these results are doubtful; see the notes after them.", "values": {"magnetic_order": "ferromagnetic", "kind_of_order_is_decided_in_this_method": false, "net_moment_μB_per_formula_unit": 0.97, "magnetisation_T": 0.12, "site_moments_μB": {"Pd1": 0.24, "Pd2": 0.21, "Pd3": 0.19}, "spin_polarisation_at_fermi_level_percent": -21, "list_of_orders": [{"order": "parallel spins", "energy_meV_per_magnetic_atom": 0}, {"order": "no moments", "energy_meV_per_magnetic_atom": 2.6}]}, "structure": {"cell": {"a": 3.937, "b": 11.882, "c": 3.923}, "sites": [["Pd", "2a", 0, 0, 0], ["Pd", "4i", 0, 0.3315, 0], ["Pd", "4j", 0, 0.167, 0.5], ["Ag", "2c", 0.5, 0, 0.5]], "relaxed_in": "r²SCAN", "starting_structure": "a calculated one from the Alexandria database"}, "ground_state": {"method": "r²SCAN", "program": "dft", "energy_above_hull_meV_per_atom": 11}, "notes_on_the_results": {"notes": ["By their coarse meshes of k-points, the list's energies can be several meV off.", "The polarisation is averaged over about 0.1 eV, and is negative since it favours the minority spin.", "The magnetic order is undecided, since the lowest states are too close to rank with confidence. One of them has no moments, and the values are for another. DFT often gives a metal weak moments that the real one lacks, so this one's may not be real.", "This is the lowest state found from seven collinear starts. The list's distances and energies, per Pd, are from rougher runs with fewer k-points, on the structure relaxed from parallel spins. With the two compared states relaxed and with the full k-points, the best other state lies 1.4 meV per Pd higher."]}}